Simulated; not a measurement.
{"formula": "CdZn4S5", "space_group": "P3m1", "property": "point defect", "of": {"defect": "In on Cd's site", "site": ["Cd", "1a", 0, 0, 0]}, "method": {"name": "HSE06 supercell at one k-point, with the atoms held where r²SCAN left them after a search in PBEsol, and corrected for its size", "program": "VASP 6.6.1, with our DFT code for the band gap and the permittivities, and pydefect 0.10.1 for the correction"}, "notes": ["Charges from +1 to −1 were calculated, in a supercell of 180 atoms whose images lie 11.6 Å apart. There, at one mean-value k-point, away from Γ, VASP relaxed twelve defect structures with PBEsol, and then, with r²SCAN, the best at each charge that the defect held. A relaxation stops, often at its first step in the second functional, once it is predicted to gain under 4 meV more in the first or 8 meV in the second, and that gain is counted. One that runs out of steps may have up to 50 meV left. The size correction (after Kumagai and Oba) uses a static permittivity of 8.5 to 8.8 by axis. Of two sites it is on the one that is lowest at a charge of +1, by 0.17 eV in PBEsol. Its other charges were started only there, and on another site its levels may differ.", "Only the nearest neighbours are listed, so longer bonds may be left out.", "The remaining notes are on the crystal's structure and ground state.", "The gap in r²SCAN is typically 20 to 30% too narrow, by our tests."], "caution": "Some of these results are doubtful; see the notes after them.", "values": {"host_band_gap_eV": 2.56, "stable_charges": [1, 0], "further_charges_may_be_stable": true, "transition_levels": [{"charges": "+1/0", "above_valence_band_eV": 2.52, "below_conduction_band_eV": 0.05, "kind": "shallow donor"}]}, "structure": {"cell": {"a": 3.864, "c": 31.972}, "sites": [["Cd", "1a", 0, 0, 0], ["Cd", "1a", 0, 0, 0.2094], ["Zn", "1a", 0, 0, 0.4092], ["Zn", "1a", 0, 0, 0.6029], ["Zn", "1a", 0, 0, 0.7966], ["Zn", "1b", "1/3", "2/3", 0.1027], ["Zn", "1b", "1/3", "2/3", 0.3123], ["Zn", "1b", "1/3", "2/3", 0.506], ["Zn", "1b", "1/3", "2/3", 0.6998], ["Zn", "1b", "1/3", "2/3", 0.8932], ["S", "1a", 0, 0, 0.0791], ["S", "1a", 0, 0, 0.2885], ["S", "1a", 0, 0, 0.4822], ["S", "1a", 0, 0, 0.676], ["S", "1a", 0, 0, 0.8697], ["S", "1b", "1/3", "2/3", 0.1754], ["S", "1b", "1/3", "2/3", 0.3854], ["S", "1b", "1/3", "2/3", 0.5791], ["S", "1b", "1/3", "2/3", 0.7728], ["S", "1b", "1/3", "2/3", 0.9659]], "relaxed_in": "r²SCAN", "starting_structure": "a calculated one from the Materials Project"}, "ground_state": {"method": "r²SCAN", "program": "our DFT code", "energy_above_hull_meV_per_atom": 23, "magnetic_order": "none"}, "notes_on_the_results": {"notes": ["VASP then ran HSE06 on four of the defect's structures and on the perfect cell, with the atoms held. Those are the states that were stable in r²SCAN or might become so, and the hybrid hasn't tested any other charge. The valence-band top is the perfect cell's highest level, moved by r²SCAN's step from its k-point to the true top, and the gap of 2.6 eV is HSE06's by our DFT code.", "As the Fermi level rises through the gap, the defect's charge goes from +1 to 0. (+1/0) is shallow: no deeper state of its electron was found, and a hydrogen-like model with a calculated band mass of 0.25 free-electron masses binds it by roughly 0.046 eV. No negative state was found to be stable in the gap (but no starting structure put a second electron into the first one's distortion).", "Counting from the valence-band top, the study from r²SCAN's energies, in the same gap, has (+1/0) at 2.34 eV. That study's energy at a charge of 0 isn't plain r²SCAN's, whose self-interaction tends to spread a carrier. The trapped electron's energy is taken from its orbital, as calculated in the same structure without that carrier. Not all of that study's levels are settled.", "At a charge of +1, it has 4 S at 2.44 to 2.51 Å, where Cd had 4 S at 2.48 to 2.53 Å.", "A shallow level's depth isn't the hybrid's own, since the model takes its mass and permittivity from the study in r²SCAN. HSE06 often makes so wide a gap too narrow, by a few tenths of an eV or, in the widest, by over 2 eV, so levels may lie further from one edge or both than is given, and one just inside the true gap may be missed."], "on_the_method": {"known_error": "Twenty donors' levels were 0.13 eV from measured ones on average, but the eight deeper than 0.1 eV were 0.3 off and the worst 1.2."}}, "run_times": {"this_property": ["Our DFT code, r²SCAN single point (20 atoms, 36 k-points): 11 s on 4 vCPUs (Intel Xeon 6975P-C).", "Our DFT code, HSE06 single point (20 atoms, 36 k-points): 73 s on 16 vCPUs (AMD EPYC).", "Our DFT code, r²SCAN single point with band energies (20 atoms, 64 k-points, bands at 4 k-points): 19 s on 4 vCPUs (AMD EPYC).", "Our DFT code, r²SCAN DFPT Γ-point phonons, permittivity and Born charges with their ground state (20 atoms, 49 k-points, further k-points of its own for the field's response): 2.2 min on 16 vCPUs (AMD EPYC).", "pydefect, finite-size charge corrections, 21 runs: 3 to 18 s each on 4 vCPUs, summing to 1.7 min.", "Its runs, timed or not, include those on the perfect crystal, and the semilocal search for the defect's structures."]}}